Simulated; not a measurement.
{"material": "Co(0001) on Al₂SiO₅(001) (andalusite structure)", "family": "metal films on oxides and halides", "design": {"metal": "Co(0001)", "substrate": "Al2SiO5(001)"}, "interface": "Co(0001) on Al₂SiO₅(001) (andalusite structure)", "metal_structure": "hcp", "model": "A clean film on a clean face, at 0 K. It is strained to a common cell with at least six of its atoms to a layer, and never to a smaller one or a multiple of that, even where the two lattices match, so it usually meets the face at many different sites. The work of adhesion is the work to part them, or twice the metal's surface energy if that is less. The contact angle follows from it by the Young–Dupré equation.", "method": "r²SCAN+rVV10 with PAW at 450 eV, in the DFT code. The learned potential PET-MAD searched for the face's reconstruction and the film's placing, and DFT relaxed the lowest that it found, with the ceramic's lower half held and the film's outer layers rigid. There is no dipole correction. Each material's crystal and surface energy, and an insulator's band edges, were calculated once beforehand, and aren't among this design's timed runs.", "check_against_measurements": {"summary": "The work of adhesion was compared with published wetting, mostly read at second hand (Harding 1970, Ogino 1973, Li 1992, Gladkikh 2015, and others). Nearly all is of liquid drops, whose works were divided by 0.78, the median ratio of the liquids' measured tensions to the calculated surface energies. On 46 pairs, changes were 0.73 J/m² off, against 0.84 for predicting none, but changes of substrate alone were no better than predicting none, and Fe, Co and Ni on silica came out about 1 J/m² too low. So the least change is supported only for a change of metal. A single contact angle, fitted to all pairs, does better, at 0.60. Pairs that reacted in the laboratory were left out, though some are allowed here, such as Ti on MgO. The angle was not scored, and the height and the barrier are unchecked. Three pairs that were found later, on Y₂O₃ and BaTiO₃, were missed by 0.4 to 0.6 J/m², and leave those figures nearly as they are. Only 16 of the listed crystals were compared, so the rest are unchecked, as are films of Sb, Bi and compounds.", "properties": {"work of adhesion": {"bar": "missed, with an error in a change of 0.73 J/m² where at most 0.45 was allowed, and 73% of signs right where 80% were needed", "least_change_taken_as_resolved": "0.8 J/m²"}}, "failed": {"a work of adhesion's change between two substrates": "an error in a change of 0.68 J/m², against a bar of 0.45 and 0.60 for predicting no change"}}, "warnings": ["The pair was screened for reactions by a potential with no spin, which can miss this metal's."], "work_of_adhesion_J_per_m2": 0.97, "work_to_part_J_per_m2": 0.97, "work_to_part_before_sides_relax_J_per_m2": 1.57, "work_to_part_by_PET_MAD_J_per_m2": 0.93, "given_back_as_sides_relax_J_per_m2": {"film": 0.1, "ceramic": 0.5}, "contact_angle_degrees": 128, "metal_surface_energy_J_per_m2": 2.55, "ceramic_surface_energy_mean_of_both_faces_J_per_m2": 1.87, "first_layer_above_highest_ceramic_atom_angstrom": 1.72, "first_layer_to_nearest_ceramic_atom": {"Co–Al": {"least_angstrom": 2.32, "mean_angstrom": 3.42, "film_atoms": 23, "film_atoms_near_the_least": 3, "near_means_within_angstrom": 0.35}, "Co–O": {"least_angstrom": 1.93, "mean_angstrom": 2.9, "film_atoms": 23, "film_atoms_near_the_least": 5, "near_means_within_angstrom": 0.35}, "Co–Si": {"least_angstrom": 3.09, "mean_angstrom": 3.91, "film_atoms": 23, "film_atoms_near_the_least": 4, "near_means_within_angstrom": 0.35}}, "in_the_top_angstrom_of_a_cell_of_the_bare_face": "2 O and 1 Al", "area_angstrom2": 122.4, "film_principal_strains": [0.0464, -0.0331], "angle_as_laid_between_film_shortest_in_plane_bond_and_face_shortest_repeat_degrees": 23.5, "k_mesh": [3, 3, 1], "electron_barrier_with_HSE06_edges_eV": 3.64, "ceramic_HSE06_gap_on_its_mesh_eV": 6.85, "barrier_range_over_the_middle_atoms_eV": 0.54, "barrier_definition": "The bulk's HSE06 conduction edge, lined up on the electrostatic potential at the slab's middle atoms, less the slab's r²SCAN+rVV10 Fermi level. The range is the span of those atoms' line-ups. That span is between single sites of a thin, relaxed slab, and isn't the mean's error. In 173 test designs the innermost atoms alone moved the mean by at most about 0.25 eV.", "bulk_HSE06_and_r2SCAN_edges_seconds_on_16_CPUs": 148, "crystals": ["Al₂SiO₅ is indexed in Pnnm, with a = 7.768 Å, b = 7.879 Å, c = 5.551 Å, as DFT relaxed it. It started from the Crystallography Open Database's entry 2101671, which PET-MAD relaxed first."], "structure_relaxed_by_PET_MAD": {"cell_angstrom": [[7.768, 7.879, 0.0], [-7.768, 7.879, 0.0], [0.0, 0.0, 29.624]], "elements": ["Al", "Al", "O", "O", "O", "O", "Al", "Al", "Al", "Al", "Si", "Si", "Si", "Si", "O", "O", "O", "O", "O", "O", "O", "O", "O", "O", "O", "O", "O", "O", "O", "O", "Al", "Al", "Al", "Al", "O", "O", "O", "O", "Al", "Al", "Al", "Al", "Si", "Si", "Si", "Si", "O", "O", "O", "O", "O", "O", "O", "O", "O", "O", "O", "O", "O", "O", "O", "O", "Al", "Al", "Al", "Al", "O", "O", "O", "O", "Al", "Al", "Al", "Al", "Si", "Si", "Si", "Si", "O", "O", "O", "O", "O", "O", "O", "O", "O", "O", "O", "O", "O", "O", "O", "O", "Al", "Al", "Al", "Al", "O", "O", "O", "O", "Al", "Al", "Al", "Al", "Si", "Si", "Si", "Si", "O", "O", "O", "O", "O", "O", "O", "O", "O", "O", "O", "O", "O", "O", "O", "O", "Al", "Al", "Co", "Co", "Co", "Co", "Co", "Co", "Co", "Co", "Co", "Co", "Co", "Co", "Co", "Co", "Co", "Co", "Co", "Co", "Co", "Co", "Co", "Co", "Co", "Co", "Co", "Co", "Co", "Co", "Co", "Co", "Co", "Co", "Co", "Co", "Co", "Co", "Co", "Co", "Co", "Co", "Co", "Co", "Co", "Co", "Co", "Co", "Co", "Co", "Co", "Co", "Co", "Co", "Co", "Co", "Co", "Co", "Co", "Co", "Co", "Co", "Co", "Co", "Co", "Co", "Co", "Co", "Co", "Co", "Co", "Co", "Co", "Co", "Co", "Co", "Co", "Co", "Co", "Co", "Co", "Co", "Co", "Co", "Co", "Co", "Co", "Co", "Co", "Co", "Co", "Co", "Co", "Co"], "positions_angstrom": [[3.882, 3.94, 5.781], [3.882, 11.819, 5.781], [-2.428, 12.828, 5.5], [-2.428, 4.949, 5.5], [2.424, 2.93, 5.5], [2.424, 10.809, 5.5], [-3.026, 8.947, 7.112], [4.742, 8.947, 7.112], [3.022, 6.811, 7.112], [-4.746, 6.811, 7.112], [-1.912, 13.731, 6.768], [-1.912, 5.852, 6.768], [1.908, 2.027, 6.769], [1.908, 9.906, 6.769], [-3.162, 10.683, 6.947], [4.606, 10.683, 6.947], [3.159, 5.075, 6.948], [-4.609, 5.075, 6.948], [4.769, 7.152, 6.786], [-2.999, 7.152, 6.786], [-4.774, 8.607, 6.786], [2.995, 8.607, 6.786], [-0.511, 14.475, 6.926], [-0.511, 6.596, 6.926], [0.507, 1.283, 6.926], [0.507, 9.162, 6.926], [2.207, 2.88, 8.186], [2.207, 10.759, 8.186], [-2.21, 12.879, 8.186], [-2.21, 5.0, 8.186], [3.883, 3.939, 8.313], [3.883, 11.818, 8.313], [7.766, 7.879, 8.181], [-0.002, 7.879, 8.181], [-1.839, 8.869, 8.385], [5.929, 8.869, 8.385], [1.835, 6.888, 8.385], [-5.933, 6.888, 8.385], [1.029, 2.822, 9.602], [1.029, 10.701, 9.602], [-1.031, 12.936, 9.601], [-1.031, 5.057, 9.601], [1.882, 5.896, 9.686], [1.882, 13.775, 9.686], [-1.884, 9.861, 9.685], [-1.884, 1.982, 9.685], [0.576, 1.08, 9.642], [0.576, 8.959, 9.642], [-0.577, 14.678, 9.642], [-0.577, 6.799, 9.642], [0.799, 4.712, 9.605], [0.799, 12.591, 9.605], [-0.801, 11.046, 9.603], [-0.801, 3.167, 9.603], [3.291, 5.039, 9.689], [-4.477, 5.039, 9.689], [-3.293, 10.719, 9.689], [4.476, 10.719, 9.689], [1.781, 6.835, 10.994], [-5.987, 6.835, 10.994], [-1.781, 8.924, 10.994], [5.987, 8.924, 10.994], [0.0, 0.0, 11.006], [-0.0, 7.879, 11.006], [3.884, 3.94, 11.097], [-3.884, 3.94, 11.097], [-2.103, 12.863, 11.109], [-2.103, 4.984, 11.109], [2.103, 2.895, 11.109], [2.103, 10.774, 11.109], [-2.868, 8.983, 12.48], [4.898, 8.978, 12.459], [2.87, 6.779, 12.459], [-4.893, 6.779, 12.454], [5.798, 5.903, 12.443], [-1.979, 5.9, 12.452], [-5.796, 9.855, 12.442], [1.97, 9.854, 12.447], [-3.28, 10.744, 12.444], [4.478, 10.742, 12.455], [3.293, 5.015, 12.445], [-4.463, 5.013, 12.455], [4.692, 7.088, 12.494], [-3.074, 7.096, 12.487], [-4.688, 8.674, 12.489], [3.072, 8.667, 12.473], [-0.584, 14.664, 12.415], [-0.594, 6.797, 12.433], [0.589, 1.09, 12.414], [0.571, 8.98, 12.433], [2.006, 2.939, 13.764], [2.021, 10.785, 13.792], [-1.997, 12.82, 13.77], [-2.002, 4.979, 13.804], [3.89, 3.94, 13.851], [-3.886, 3.923, 13.879], [7.776, 7.874, 13.799], [-0.044, 7.898, 13.818], [-1.735, 8.93, 13.962], [6.078, 8.947, 13.86], [1.704, 6.81, 13.879], [-6.062, 6.804, 13.855], [0.938, 2.857, 15.202], [0.939, 10.74, 15.238], [-0.934, 12.901, 15.209], [-0.936, 5.035, 15.26], [2.05, 5.883, 15.191], [-5.746, 5.891, 15.187], [-2.07, 9.867, 15.288], [5.77, 9.848, 15.202], [0.68, 1.102, 15.16], [0.64, 8.99, 15.184], [-0.646, 14.651, 15.174], [-0.637, 6.802, 15.235], [0.893, 4.702, 15.342], [0.87, 12.57, 15.278], [-0.893, 11.045, 15.399], [-0.872, 3.188, 15.314], [3.453, 5.182, 15.112], [-4.351, 5.154, 15.136], [-3.454, 10.595, 15.111], [4.36, 10.56, 15.145], [1.846, 6.872, 16.483], [-6.01, 6.885, 16.451], [-2.052, 9.017, 16.714], [6.089, 8.846, 16.451], [7.795, 7.881, 16.404], [0.267, 7.789, 16.403], [1.54, 9.592, 18.276], [1.84, 11.92, 18.304], [-0.208, 13.334, 18.323], [-2.179, 14.665, 18.333], [-4.183, 16.058, 18.345], [4.295, 12.972, 18.259], [2.168, 14.361, 18.244], [0.202, 15.7, 18.639], [-1.832, 17.1, 18.279], [3.84, 10.588, 18.257], [4.56, 15.355, 18.29], [2.538, 16.766, 18.334], [0.56, 18.088, 18.32], [-1.476, 19.517, 18.288], [6.882, 16.443, 18.257], [4.918, 17.814, 18.234], [2.805, 19.117, 18.283], [0.778, 20.434, 18.29], [6.589, 13.975, 18.267], [-0.414, 10.969, 18.301], [5.334, 20.206, 18.298], [3.338, 21.528, 18.344], [1.312, 22.818, 18.358], [2.964, 9.506, 20.185], [3.31, 11.892, 20.163], [1.285, 13.29, 20.185], [-0.82, 14.566, 20.275], [-2.768, 16.021, 20.194], [5.662, 12.907, 20.164], [3.674, 14.279, 20.132], [1.75, 15.66, 20.26], [-0.459, 17.082, 20.265], [-2.467, 18.399, 20.16], [6.012, 15.317, 20.184], [4.021, 16.709, 20.183], [1.96, 18.06, 20.19], [-0.059, 19.433, 20.193], [8.353, 16.319, 20.148], [6.33, 17.735, 20.211], [4.307, 19.08, 20.14], [2.284, 20.465, 20.172], [0.247, 21.812, 20.182], [0.938, 10.855, 20.185], [-1.079, 12.215, 20.196], [-3.109, 13.588, 20.197], [2.676, 22.856, 20.238], [1.527, 9.571, 22.121], [1.864, 11.969, 22.121], [-0.162, 13.339, 22.121], [-2.188, 14.709, 22.121], [-4.215, 16.08, 22.121], [4.229, 12.996, 22.121], [2.202, 14.367, 22.121], [0.176, 15.737, 22.121], [-1.851, 17.107, 22.121], [3.891, 10.598, 22.121], [4.566, 15.394, 22.121], [2.54, 16.765, 22.121], [0.513, 18.135, 22.121], [-1.513, 19.505, 22.121], [6.931, 16.422, 22.121], [4.904, 17.792, 22.121], [2.878, 19.163, 22.121], [0.851, 20.533, 22.121], [6.593, 14.024, 22.121], [-0.5, 10.941, 22.121], [5.242, 20.19, 22.121], [3.215, 21.561, 22.121], [1.189, 22.931, 22.121], [2.99, 9.456, 24.124], [3.328, 11.854, 24.124], [1.302, 13.225, 24.124], [-0.725, 14.595, 24.124], [-2.751, 15.965, 24.124], [5.692, 12.882, 24.124], [3.666, 14.252, 24.124], [1.639, 15.623, 24.124], [-0.387, 16.993, 24.124], [-2.414, 18.363, 24.124], [6.03, 15.28, 24.124], [4.004, 16.65, 24.124], [1.977, 18.021, 24.124], [-0.049, 19.391, 24.124], [8.394, 16.308, 24.124], [6.368, 17.678, 24.124], [4.341, 19.048, 24.124], [2.315, 20.419, 24.124], [0.288, 21.789, 24.124], [0.964, 10.827, 24.124], [-1.063, 12.197, 24.124], [-3.089, 13.567, 24.124], [2.652, 22.817, 24.124]]}, "structure_relaxed_by_DFT": {"cell_angstrom": [[7.768, 7.879, 0.0], [-7.768, 7.879, 0.0], [0.0, 0.0, 29.624]], "elements": ["Al", "Al", "O", "O", "O", "O", "Al", "Al", "Al", "Al", "Si", "Si", "Si", "Si", "O", "O", "O", "O", "O", "O", "O", "O", "O", "O", "O", "O", "O", "O", "O", "O", "Al", "Al", "Al", "Al", "O", "O", "O", "O", "Al", "Al", "Al", "Al", "Si", "Si", "Si", "Si", "O", "O", "O", "O", "O", "O", "O", "O", "O", "O", "O", "O", "O", "O", "O", "O", "Al", "Al", "Al", "Al", "O", "O", "O", "O", "Al", "Al", "Al", "Al", "Si", "Si", "Si", "Si", "O", "O", "O", "O", "O", "O", "O", "O", "O", "O", "O", "O", "O", "O", "O", "O", "Al", "Al", "Al", "Al", "O", "O", "O", "O", "Al", "Al", "Al", "Al", "Si", "Si", "Si", "Si", "O", "O", "O", "O", "O", "O", "O", "O", "O", "O", "O", "O", "O", "O", "O", "O", "Al", "Al", "Co", "Co", "Co", "Co", "Co", "Co", "Co", "Co", "Co", "Co", "Co", "Co", "Co", "Co", "Co", "Co", "Co", "Co", "Co", "Co", "Co", "Co", "Co", "Co", "Co", "Co", "Co", "Co", "Co", "Co", "Co", "Co", "Co", "Co", "Co", "Co", "Co", "Co", "Co", "Co", "Co", "Co", "Co", "Co", "Co", "Co", "Co", "Co", "Co", "Co", "Co", "Co", "Co", "Co", "Co", "Co", "Co", "Co", "Co", "Co", "Co", "Co", "Co", "Co", "Co", "Co", "Co", "Co", "Co", "Co", "Co", "Co", "Co", "Co", "Co", "Co", "Co", "Co", "Co", "Co", "Co", "Co", "Co", "Co", "Co", "Co", "Co", "Co", "Co", "Co", "Co", "Co"], "positions_angstrom": [[3.882, 3.94, 5.781], [3.882, 11.819, 5.781], [-2.428, 12.828, 5.5], [-2.428, 4.949, 5.5], [2.424, 2.93, 5.5], [2.424, 10.809, 5.5], [-3.026, 8.947, 7.112], [4.742, 8.947, 7.112], [3.022, 6.811, 7.112], [-4.746, 6.811, 7.112], [-1.912, 13.731, 6.768], [-1.912, 5.852, 6.768], [1.908, 2.027, 6.769], [1.908, 9.906, 6.769], [-3.162, 10.683, 6.947], [4.606, 10.683, 6.947], [3.159, 5.075, 6.948], [-4.609, 5.075, 6.948], [4.769, 7.152, 6.786], [-2.999, 7.152, 6.786], [-4.774, 8.607, 6.786], [2.995, 8.607, 6.786], [-0.511, 14.475, 6.926], [-0.511, 6.596, 6.926], [0.507, 1.283, 6.926], [0.507, 9.162, 6.926], [2.207, 2.88, 8.186], [2.207, 10.759, 8.186], [-2.21, 12.879, 8.186], [-2.21, 5.0, 8.186], [3.883, 3.939, 8.313], [3.883, 11.818, 8.313], [7.766, 7.879, 8.181], [-0.002, 7.879, 8.181], [-1.839, 8.869, 8.385], [5.929, 8.869, 8.385], [1.835, 6.888, 8.385], [-5.933, 6.888, 8.385], [1.029, 2.822, 9.602], [1.029, 10.701, 9.602], [-1.031, 12.936, 9.601], [-1.031, 5.057, 9.601], [1.882, 5.896, 9.686], [1.882, 13.775, 9.686], [-1.884, 9.861, 9.685], [-1.884, 1.982, 9.685], [0.576, 1.08, 9.642], [0.576, 8.959, 9.642], [-0.577, 14.678, 9.642], [-0.577, 6.799, 9.642], [0.799, 4.712, 9.605], [0.799, 12.591, 9.605], [-0.801, 11.046, 9.603], [-0.801, 3.167, 9.603], [3.291, 5.039, 9.689], [-4.477, 5.039, 9.689], [-3.293, 10.719, 9.689], [4.476, 10.719, 9.689], [1.781, 6.835, 10.994], [-5.987, 6.835, 10.994], [-1.781, 8.924, 10.994], [5.987, 8.924, 10.994], [0.0, 0.0, 11.006], [0.0, 7.879, 11.006], [3.884, 3.94, 11.097], [-3.884, 3.94, 11.097], [-2.103, 12.863, 11.109], [-2.103, 4.984, 11.109], [2.103, 2.895, 11.109], [2.103, 10.774, 11.109], [-2.861, 8.985, 12.486], [4.9, 8.985, 12.463], [2.872, 6.771, 12.462], [-4.894, 6.774, 12.455], [5.797, 5.91, 12.433], [-1.976, 5.912, 12.438], [-5.794, 9.84, 12.427], [1.973, 9.843, 12.435], [-3.278, 10.737, 12.434], [4.469, 10.742, 12.452], [3.3, 5.014, 12.441], [-4.459, 5.018, 12.448], [4.689, 7.09, 12.498], [-3.075, 7.098, 12.482], [-4.682, 8.666, 12.487], [3.078, 8.66, 12.47], [-0.587, 14.667, 12.416], [-0.588, 6.798, 12.443], [0.587, 1.087, 12.416], [0.575, 8.973, 12.442], [2.009, 2.934, 13.737], [2.016, 10.79, 13.768], [-1.997, 12.802, 13.739], [-1.996, 4.98, 13.779], [3.909, 3.929, 13.841], [-3.892, 3.929, 13.875], [7.768, 7.875, 13.814], [-0.033, 7.893, 13.848], [-1.721, 8.913, 13.964], [6.076, 8.953, 13.858], [1.718, 6.805, 13.889], [-6.079, 6.807, 13.84], [0.912, 2.845, 15.12], [0.896, 10.734, 15.153], [-0.918, 12.895, 15.139], [-0.878, 5.03, 15.158], [2.088, 5.872, 15.197], [-5.756, 5.905, 15.179], [-2.081, 9.841, 15.298], [5.755, 9.848, 15.207], [0.657, 1.105, 15.186], [0.664, 8.982, 15.224], [-0.664, 14.64, 15.182], [-0.587, 6.778, 15.281], [0.926, 4.678, 15.338], [0.871, 12.558, 15.278], [-0.908, 11.046, 15.386], [-0.877, 3.201, 15.309], [3.489, 5.167, 15.103], [-4.357, 5.176, 15.116], [-3.463, 10.568, 15.092], [4.352, 10.571, 15.135], [1.929, 6.821, 16.528], [-6.054, 6.891, 16.438], [-2.012, 9.006, 16.711], [6.068, 8.859, 16.464], [7.748, 7.879, 16.437], [0.334, 7.764, 16.461], [1.505, 9.658, 18.445], [1.86, 12.043, 18.442], [-0.199, 13.441, 18.408], [-2.152, 14.789, 18.454], [-4.204, 16.178, 18.515], [4.255, 13.107, 18.41], [2.21, 14.407, 18.264], [0.21, 15.782, 18.748], [-1.809, 17.189, 18.369], [3.873, 10.702, 18.432], [4.664, 15.508, 18.381], [2.555, 16.813, 18.503], [0.562, 18.138, 18.438], [-1.502, 19.577, 18.431], [6.948, 16.52, 18.387], [4.949, 17.906, 18.295], [2.903, 19.206, 18.45], [0.815, 20.502, 18.423], [6.639, 14.068, 18.464], [-0.45, 11.093, 18.383], [5.243, 20.286, 18.442], [3.232, 21.596, 18.227], [1.249, 22.93, 18.568], [2.94, 9.694, 20.384], [3.273, 12.102, 20.366], [1.256, 13.497, 20.322], [-0.847, 14.768, 20.481], [-2.778, 16.197, 20.366], [5.625, 13.083, 20.372], [3.631, 14.509, 20.287], [1.659, 15.856, 20.488], [-0.481, 17.23, 20.423], [-2.485, 18.571, 20.348], [5.997, 15.485, 20.356], [4.025, 16.901, 20.33], [1.938, 18.25, 20.404], [-0.094, 19.599, 20.367], [8.328, 16.512, 20.391], [6.318, 17.9, 20.304], [4.3, 19.272, 20.398], [2.281, 20.664, 20.307], [0.221, 21.972, 20.425], [0.911, 11.057, 20.368], [-1.116, 12.402, 20.365], [-3.184, 13.789, 20.32], [2.623, 23.048, 20.434], [1.585, 9.568, 22.405], [1.923, 11.966, 22.405], [-0.104, 13.336, 22.405], [-2.13, 14.707, 22.405], [-4.157, 16.077, 22.405], [4.287, 12.994, 22.405], [2.26, 14.364, 22.405], [0.234, 15.734, 22.405], [-1.793, 17.105, 22.405], [3.949, 10.596, 22.405], [4.625, 15.392, 22.405], [2.598, 16.762, 22.405], [0.572, 18.132, 22.405], [-1.455, 19.503, 22.405], [6.989, 16.42, 22.405], [4.962, 17.79, 22.405], [2.936, 19.16, 22.405], [0.909, 20.53, 22.405], [6.651, 14.022, 22.405], [-0.442, 10.938, 22.405], [5.3, 20.188, 22.405], [3.274, 21.558, 22.405], [1.247, 22.928, 22.405], [3.048, 9.454, 24.409], [3.386, 11.852, 24.409], [1.36, 13.222, 24.409], [-0.667, 14.592, 24.409], [-2.693, 15.963, 24.409], [5.75, 12.88, 24.409], [3.724, 14.25, 24.409], [1.698, 15.62, 24.409], [-0.329, 16.99, 24.409], [-2.355, 18.361, 24.409], [6.088, 15.278, 24.409], [4.062, 16.648, 24.409], [2.035, 18.018, 24.409], [0.009, 19.388, 24.409], [8.452, 16.305, 24.409], [6.426, 17.676, 24.409], [4.399, 19.046, 24.409], [2.373, 20.416, 24.409], [0.346, 21.786, 24.409], [1.022, 10.824, 24.409], [-1.004, 12.194, 24.409], [-3.031, 13.565, 24.409], [2.711, 22.814, 24.409]]}, "run_times": ["search of a film's placings with PET-MAD (220 atoms): 183 s on 16 vCPUs (AMD EPYC).", "r²SCAN+rVV10 relaxation of a slab, 3 runs (92 to 220 atoms): 257 to 2,467 s each on 60 vCPUs (AMD EPYC, Intel Xeon).", "r²SCAN+rVV10 relaxation of a slab, 2 runs (128 atoms): 99 to 818 s each on 16 vCPUs (AMD EPYC).", "r²SCAN+rVV10 levels of a slab (220 atoms): 275 s on 60 vCPUs (AMD EPYC)."]}